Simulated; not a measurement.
{"stack_from_the_bottom_up": "Cu(111) | Mo(110), with about 50% of the two first planes' atoms exchanged", "subject": "The electrical resistance and the adhesion of a join of two conductors whose first planes are mixed, as at the floor of a via in a chip's wiring.", "series": ["Joins of Cu(111) and Mo(110) (what changes is the share of the two first planes' atoms that have changed places)"], "method": {"structure": "Plane-wave PAW r²SCAN in our DFT code, at 0 K, with a smooth cutoff centred on 450 eV and no spin–orbit coupling. The slab has 90 atoms and 56 Å², with vacuum beyond it and a dipole correction. Its crystals share one plane lattice, at which each bulk was relaxed along the normal. Each lead's outer planes keep that bulk's spacing, and the upper ones move as one block. The rest was relaxed with 14 k-points in the plane and 0.2 eV of Gaussian smearing, without spin.", "search": "The learned potentials PET-MAD-XS and PET-MAD proposed forms, in 360 relaxations and short anneals. Those varied each crystal's translation and twin, and the number of each lead's atoms at its face (by whole formula units), which come from or go to its bulk. 2 of 2 independent searches ended within 0.01 J/m² of PET-MAD's lowest. r²SCAN relaxed 4 forms, and in the lowest 4 pairs of atoms were exchanged at random between the two first planes, of 10 and 8 atoms. That was done three times, and the lowest after relaxation is given. The mixing is imposed, and needn't be stable. The faces, their orientation and the repeat were chosen.", "resistance": "Landauer transmission at zero bias between two semi-infinite perfect crystals, from plane-wave PAW DFT in our DFT code, in r²SCAN, PBEsol and LAK (the meta-GGA of Lebeda, Aschebrock and Kümmel), all on one structure. The junction's potential comes from a slab of 180 atoms, with about 15 Å or more of each crystal, k-points that span 38 Å or more, a Gaussian smearing of 0.1 eV and no search for lower electronic states. Each crystal's potential comes from a bulk run of its own. The plane waves fade out smoothly around 450 eV in r²SCAN, 360 eV in PBEsol and 570 eV in LAK. The conductance per area, G, is averaged over the electrons' energies at 300 K, with the atoms at rest, and is summed over 90 inequivalent k-points in r²SCAN, on a fixed mesh of 22×8. With G₁ and G₂ the perfect crystals' ballistic conductances, the specific resistance is 1/G − (1/G₁ + 1/G₂)/2, a formula that takes the arriving electrons' directions to be randomised. 1 fΩ m² is 10⁻¹⁵ Ω m².", "adhesion": "The work of adhesion parts two materials. A bare lead is left with a perfect, pure face, for which any atoms come from or go to its bulk. So it includes the energy of unmixing. Each half keeps the stack's plane lattice, and was shaken and relaxed by r²SCAN, with no search for reconstructions. The energies are single points with 32 k-points and 0.15 eV of smearing, extrapolated to none, each with a search for lower electronic states, which tries other magnetic orders in r²SCAN only. PBEsol and RPBE use r²SCAN's structures, scaled evenly to their own mean volume of the two leads."}, "checks_and_errors": {"resistance": "This method missed its lab check. On sharp joins of 27 pairs of elemental metals, the main method differed from the resistances measured in cold, mostly sputtered multilayers by a factor of 1.8 on average, with 16 too high, and several off by over threefold. A magnet counted by a quarter of the sum of its two spins' resistances. Without the 4 pairs that mix most in those samples the mean factor was 1.6. Where two pairs' measurements differ by over 75%, it ordered them rightly 83% of the time. Through a layer of h-BN it was many orders of magnitude under the one measurement, whose transferred sheet may not have been in clean contact. We found no usable measurement for a conducting liner, a residue or a compound's join. As a second code, SIESTA with TBtrans repeated 88 of our smaller junctions in PBEsol, on the same structures and by the same formula. Of those, 53 had a liner or residue, and 81 were drawn at random. It gave no result on 2 more. It hadn't finished 2 more. Our DFT code's whole resistance differed from SIESTA's by a median 1.9%, and by at most 17%.", "adhesion": "Works of adhesion missed our lab check, on 12 similar pairs, nearly all with Cu. Clean cells at 0 K differed from the measurements, most of which were made hot, by 99% of their size on average (10 too high).", "our_tests_of_these_stacks": "In 12 stacks, longer leads with refined k-points moved the resistance by under 4%, but by 9% through graphene. In eight, denser k-points moved the work by under 1%. The other samples show how much the arrangement matters.", "limits": "Each arrangement is one small periodic patch. A small repeat has no widely spaced misfit dislocations, and fixes the crystals' orientation and strain."}, "layers_in_r²SCAN": {"lower Cu": {"crystal": "fcc", "surface_cells": 10, "principal_strains_in_the_plane_percent": [0.9, -0.2], "strain_along_the_normal_percent": -0.3}, "upper Mo": {"crystal": "bcc", "surface_cells": 8, "principal_strains_in_the_plane_percent": [0.2, -0.9], "strain_along_the_normal_percent": 0.4, "least_angle_between_its_closest_rows_and_those_of_the_crystal_below_deg": 6}, "atoms_added_to_the_lower_and_the_upper_lead's_perfect_face": [0, 0]}, "resistance": {"by_method": {"r²SCAN": {"specific_resistance_fOhm_m2": 1.17, "conductance_per_fOhm_m2": 0.4871, "perfect_crystal's_ballistic_conductance_per_fOhm_m2": {"lower Cu": 1.11, "upper Mo": 1.16}, "percent_of_channels_reflected": {"lower Cu": 56.1, "upper Mo": 58.1}, "percent_that_must_reflect_for_want_of_a_channel_at_the_same_wavevector_of_this_cell": {"lower Cu": 17.0, "upper Mo": 21.0}, "change_in_the_resistance_on_every_other_k_point_percent": 0.3}, "PBEsol": {"specific_resistance_fOhm_m2": 1.12, "conductance_per_fOhm_m2": 0.5024, "perfect_crystal's_ballistic_conductance_per_fOhm_m2": {"lower Cu": 1.11, "upper Mo": 1.2}, "percent_of_channels_reflected": {"lower Cu": 54.7, "upper Mo": 58.2}, "percent_that_must_reflect_for_want_of_a_channel_at_the_same_wavevector_of_this_cell": {"lower Cu": 15.0, "upper Mo": 21.0}, "change_in_the_resistance_on_every_other_k_point_percent": 0.4}, "LAK": {"specific_resistance_fOhm_m2": 1.24, "conductance_per_fOhm_m2": 0.468, "perfect_crystal's_ballistic_conductance_per_fOhm_m2": 1.11, "percent_of_channels_reflected": 57.9, "percent_that_must_reflect_for_want_of_a_channel_at_the_same_wavevector_of_this_cell": 20.0, "change_in_the_resistance_on_every_other_k_point_percent": 1.4}}, "range_across_methods_as_percent_of_their_mean": 9.7, "what_it_adds_to_a_via_of_10_by_10_nm_in_r²SCAN_ohm": 11.7, "specific_resistance_if_the_join_scattered_every_electron_at_random_from_r²SCAN's_leads_fOhm_m2": 0.88}, "adhesion": {"lower Cu | upper Mo": {"work_of_adhesion_J_m2": {"r²SCAN": 2.27, "PBEsol": 2.53, "RPBE": 1.7}, "work_functions_of_the_parted_faces_in_r²SCAN_eV": {"lower half": 4.84, "upper half": 4.54}}}, "other_samples": [{"r²SCAN_energy_over_the_given_form_J_m2": 0.023, "r²SCAN_specific_resistance_fOhm_m2": 1.42}, {"r²SCAN_energy_over_the_given_form_J_m2": 0.091, "r²SCAN_specific_resistance_fOhm_m2": 1.44}], "bonds_and_charges_in_r²SCAN": {"lower Cu | upper Mo": {"pairs_of_the_two_materials": {"Cu-Mo": {"shortest_A": 2.47, "within_3.32_A": {"per_nm2": 130.9, "mean_A": 2.76}}}, "atoms_at_the_interface": {"lower Cu": {"Cu": {"atoms": 10, "mean_bader_charge_e": -0.25}}, "upper Mo": {"Mo": {"atoms": 8, "mean_bader_charge_e": 0.28}}}}, "the leads' deeper relaxed planes": {"lower Cu": {"Cu": {"atoms": 20, "mean_bader_charge_e": -0.02}}, "upper Mo": {"Mo": {"atoms": 16, "mean_bader_charge_e": 0.05}}}, "net_bader_charge_e_per_nm2": {"lower Cu": -5.1, "upper Mo": 5.1}}, "structure": {"about": "The relaxed slab. Its first 20 atoms and its next 16 are perfect crystal, which the lower and the upper lead continue.", "cell_A": [[4.4176, 0.0, 0.0], [0.0, 12.6225, 0.0], [0.0, 0.0, 33.0]], "atoms_A": [["Cu", 2.995, 5.049, 8.559], ["Cu", 0.786, 6.311, 8.559], ["Cu", 2.995, 7.573, 8.559], ["Cu", 0.786, 8.836, 8.559], ["Cu", 2.995, 10.098, 8.559], ["Cu", 0.786, 11.36, 8.559], ["Cu", 2.995, 0.0, 8.559], ["Cu", 0.786, 1.262, 8.559], ["Cu", 2.995, 2.524, 8.559], ["Cu", 0.786, 3.787, 8.559], ["Cu", 3.743, 6.311, 6.5], ["Cu", 1.535, 7.573, 6.5], ["Cu", 3.743, 8.836, 6.5], ["Cu", 1.535, 10.098, 6.5], ["Cu", 3.743, 11.36, 6.5], ["Cu", 1.535, 0.0, 6.5], ["Cu", 3.743, 1.262, 6.5], ["Cu", 1.535, 2.524, 6.5], ["Cu", 3.743, 3.787, 6.5], ["Cu", 1.535, 5.049, 6.5], ["Mo", 4.05, 2.549, 23.665], ["Mo", 1.841, 4.127, 23.665], ["Mo", 4.05, 5.705, 23.665], ["Mo", 1.841, 7.283, 23.665], ["Mo", 4.05, 8.861, 23.665], ["Mo", 1.841, 10.439, 23.665], ["Mo", 4.05, 12.016, 23.665], ["Mo", 1.841, 0.972, 23.665], ["Mo", 4.05, 0.972, 25.901], ["Mo", 1.841, 2.549, 25.901], ["Mo", 4.05, 4.127, 25.901], ["Mo", 1.841, 5.705, 25.901], ["Mo", 4.05, 7.283, 25.901], ["Mo", 1.841, 8.861, 25.901], ["Mo", 4.05, 10.439, 25.901], ["Mo", 1.841, 12.016, 25.901], ["Cu", 3.048, 12.603, 14.781], ["Cu", 0.952, 1.219, 14.74], ["Cu", 4.221, 7.186, 17.096], ["Cu", 0.862, 3.814, 14.788], ["Cu", 1.929, 11.952, 17.007], ["Cu", 0.703, 6.281, 14.661], ["Cu", 4.192, 10.647, 17.022], ["Cu", 4.077, 4.122, 17.145], ["Cu", 2.854, 10.267, 14.834], ["Cu", 0.727, 11.458, 14.83], ["Cu", 1.553, 2.533, 12.704], ["Cu", 3.744, 3.795, 12.638], ["Cu", 1.492, 5.062, 12.658], ["Cu", 3.649, 6.341, 12.611], ["Cu", 1.409, 7.623, 12.655], ["Cu", 3.651, 8.874, 12.691], ["Cu", 1.472, 10.101, 12.763], ["Cu", 3.731, 11.354, 12.701], ["Cu", 1.544, 12.607, 12.681], ["Cu", 3.753, 1.242, 12.675], ["Cu", 2.246, 3.79, 10.612], ["Cu", 0.034, 5.059, 10.591], ["Cu", 2.216, 6.323, 10.598], ["Cu", 0.011, 7.594, 10.589], ["Cu", 2.232, 8.846, 10.618], ["Cu", 0.045, 10.101, 10.629], ["Cu", 2.26, 11.352, 10.629], ["Cu", 0.053, -0.01, 10.615], ["Cu", 2.255, 1.265, 10.622], ["Cu", 0.05, 2.521, 10.615], ["Mo", 3.195, 2.487, 14.969], ["Mo", 2.123, 8.905, 17.034], ["Mo", 2.845, 7.562, 14.878], ["Mo", 3.019, 5.007, 14.912], ["Mo", 4.055, 1.004, 17.102], ["Mo", 1.79, 2.55, 16.992], ["Mo", 0.553, 8.89, 15.125], ["Mo", 1.925, 5.764, 17.024], ["Mo", 4.035, 5.716, 19.266], ["Mo", 1.846, 7.284, 19.162], ["Mo", 4.067, 8.919, 19.166], ["Mo", 1.842, 10.452, 19.196], ["Mo", 4.053, 12.054, 19.203], ["Mo", 1.841, 0.957, 19.237], ["Mo", 4.028, 2.518, 19.224], ["Mo", 1.835, 4.128, 19.161], ["Mo", 4.049, 4.13, 21.426], ["Mo", 1.842, 5.707, 21.453], ["Mo", 4.052, 7.291, 21.419], ["Mo", 1.844, 8.86, 21.412], ["Mo", 4.049, 10.442, 21.42], ["Mo", 1.84, 12.005, 21.419], ["Mo", 4.048, 0.97, 21.446], ["Mo", 1.837, 2.553, 21.441]]}, "run_times": ["r²SCAN relaxation of a bulk crystal, in our DFT code, 2 runs (1 atoms): 4 to 5 s each on 8 vCPUs (AMD EPYC).", "r²SCAN relaxation of the bulk crystals on their common plane lattice, in our DFT code (1 atoms): 47 s on 8 vCPUs (AMD EPYC).", "search for the stack's forms with the learned potentials PET-MAD-XS and PET-MAD, 2 runs (90 atoms): 301 to 351 s each on 16 vCPUs (AMD EPYC, Intel Xeon).", "r²SCAN relaxation of the stack, in our DFT code, 3 runs (89 to 90 atoms): 217 to 308 s each on 16 vCPUs (AMD EPYC).", "r²SCAN relaxation of the stack, in our DFT code, 4 runs (88 to 90 atoms): 17 to 28 s each on one H200.", "r²SCAN single point of a strained bulk crystal, in our DFT code (1 atoms): 62 s on 8 vCPUs (AMD EPYC).", "r²SCAN single point, in our DFT code, 5 runs (40 to 90 atoms): 24 to 66 s each on one H200.", "r²SCAN relaxation of one of the parted halves, in our DFT code, 2 runs (40 to 50 atoms): 52 to 58 s each on 16 vCPUs (AMD EPYC).", "PBEsol relaxation of a bulk crystal, in our DFT code, 2 runs (1 atoms): 5 to 6 s each on 8 vCPUs (AMD EPYC).", "PBEsol single point, in our DFT code, 2 runs (40 to 50 atoms): 14 to 18 s each on one H200.", "RPBE relaxation of a bulk crystal, in our DFT code, 2 runs (1 atoms): 5 to 6 s each on 8 vCPUs (AMD EPYC).", "RPBE single point, in our DFT code, 2 runs (40 to 50 atoms): 17 s each on one H200.", "PBEsol single point, in our DFT code (90 atoms): 963 s on 16 vCPUs (AMD EPYC).", "RPBE single point, in our DFT code (90 atoms): 781 s on 16 vCPUs (AMD EPYC).", "r²SCAN transmission in our DFT code, 3 runs (180 atoms): 84 to 88 s each on one H200.", "PBEsol transmission in our DFT code (180 atoms): 74 s on one H200.", "LAK transmission in our DFT code (180 atoms): 99 s on one H200."]}